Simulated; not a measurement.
{"property": "core-level binding energies and their shifts (XPS)", "surface": "bare Cu(111)", "species": "AlMe2(OiPr) (isopropoxodimethylaluminium), adsorbed whole. Its O is bonded to 1 Cu of the surface; its Al is bonded to 2 Cu of the surface.", "structure_from": "r²SCAN+rVV10 in our DFT code relaxed it, after a search with a learned potential. It's the lowest structure found in which the adsorbate stays whole, and its reactions, which may lead lower, weren't searched for. In that functional it lies at -1.56 eV from the clean slab and the free adsorbate.", "series": ["Core levels after adsorption of compounds of Al on bare Cu(111), changing the ligands", "Core levels after adsorption of the compounds MMe2(OiPr) on bare Cu(111), changing the central atom M", "Core levels after adsorption of AlMe2(OiPr) on the close-packed faces of bare metals, changing the metal", "Core levels after adsorption of AlMe2(OiPr) on the metals, nitrides and oxides that meet in selective deposition, changing the surface"], "slab": "The slab was cut from the bulk crystal, with 4 atomic layers. The lowest 2 are held at the bulk's places. Its pattern was then repeated in a wider cell. Here its cell has 108 Cu, Al, 5 C, 13 H and O in all, on 1.48 nm², which makes 0.67 of the added species per nm².", "definition": "A binding energy is the energy that takes one electron out of that atom's core shell, with the other electrons relaxed and the nuclei held, as in the main line of an X-ray photoelectron spectrum (XPS). It counts from the Fermi level. For a shift from a gas, the clean face's work function is added. A shift is this line less the other, so that a positive one is a higher binding energy. Its initial-state part is the change in the depth of the shell's Kohn–Sham level without a hole, and its final-state part is the rest, which is negative where the hole is better screened. Satellites, multiplets and vibrations are left out.", "method": "Plane-wave PAW DFT in VASP 6.6.1, in r²SCAN, RPBE and PBEsol, all on that one structure, with a cutoff of 450 eV, real-space projectors, Gaussian smearing of 0.15 eV, a shifted 3×3 mesh, and the Coulomb kernel cut off across the vacuum. The PAW files are Cu, Al_GW, C, H and O. Each energy is the difference of two self-consistent total energies, with and without the hole (ΔSCF). The hole is spherical and has no spin, and the rest of the core is frozen. The runs have no spin. The electron goes to the Fermi level. Our own classical correction, for a charge and its mirror image with the calculated dipole, takes out the repulsion of the hole's periodic images. Charges are Bader's, from critic2, and count the hole's own. They're only a rough guide to a shift, since a hole makes its atom's basin swell, and the border between two atoms of one element moves easily. So a species' gain of Bader electrons overstates what the hole draws from the slab, most of all where its atom is bonded to the surface. A bond here is a distance within about 0.4 Å of the sum of two covalent radii.", "scale": "The calculation gives only differences, so each functional is made to match one measured line of each element, which no shift depends on: Al 2p3/2 at 72.7 eV from the Fermi level in aluminium (as given by Preobrajenski et al., 2021); O 1s at 539.9 eV in H2O gas (as given by Ozaki et al., 2016); C 1s at 290.84 eV in CH4 gas (as given by Wang and Chong, 2025); Cu 2p3/2 at 932.7 eV from the Fermi level in copper (as given by the X-Ray Data Booklet).", "known_errors": "Our lab check was on faces of metals, clean and with atoms or small molecules. r²SCAN missed 19 measured shifts of the substrate's own top atoms by 0.07 eV on average, or 20% of their mean size (RPBE by 0.06 eV and PBEsol by 0.06 eV), and by 0.1 at most, and had the right sign in 15 of the 15 of 0.2 eV or more. It missed 34 binding energies by 0.20 eV on average, or 0.05% (RPBE by 0.26 eV and PBEsol by 0.27 eV), and by 0.7 at most. In a change of those from one species or surface to another it missed by 0.29 eV, or 23% of the changes' mean size. That met our own marks. It had no case like this one, with such a species on this sort of substrate, so these values' errors may be larger. The scale of Al is set in a metallic crystal, and carries over to other materials less well. On such scales r²SCAN's binding energies of gases were off from measurements by -0.1 to +0.1 eV for Sn, -1.2 to -0.3 eV for Ti, -1.1 to -0.3 eV for Cr, +0.3 to +0.4 eV for Fe and +0.2 to +0.9 eV for Co (at most 0.3%), and no other element was tested. A distance between such a line and another element's has that error too, and shifts between like compounds should be surer. On the molecules by which we chose the PAW files, r²SCAN's shifts differed on average from those of all-electron PySCF, whose whole core relaxes, by 0.15 eV for Al (6%; 6 molecules; 0.09 eV in the final-state part alone), 0.03 eV for O (2%; 8 molecules; 0.05 eV in the final-state part alone), 0.05 eV for C (1%; 10 molecules; 0.03 eV in the final-state part alone) and 0.09 eV for Cu (16%; 3 molecules; 0.10 eV in the final-state part alone). In tests on Al, Cu or Ru, a line moved by 0.02 eV on average and 0.07 at most with the holes twice as far apart, at the same coverage (6 holes, in PBEsol); by 0.01 eV on average and 0.02 at most with a finer k-mesh (6 holes, in PBEsol); by 0.04 eV on average and 0.14 at most with a cutoff of 600 eV and exact projectors (6 holes, in r²SCAN). At the top of a tall species the holes' distance moved one by 0.11 eV. No thicker slab of a metal was tested. No shift of a surface species from a free molecule was checked against measurements, and such a one also has the error of the face's vacuum level. The lines are for this coverage, and include the field of the species in the other cells. In three PBEsol tests outside metals, a quarter of the coverage moved a line by 0.14 to 0.37 eV, or 14 to 27% of the species' change to the vacuum level. A line also depends on its structure: bonds 0.02 Å shorter moved one molecule's Hf 4f by 0.22 eV.", "substrate": {"about": "Its own lines are of a hole in a supercell of 64 atoms of the bulk crystal, at the slab's calculated lattice. The scales' crystals have lattices of their own, so even a pure metal's line can differ a little from the one that sets its scale.", "binding_energy_eV": {"Cu 2p3/2": {"r²SCAN": 932.8, "RPBE": 932.81, "PBEsol": 932.81}}, "clean_face's_work_function_eV": {"r²SCAN": 4.85, "RPBE": 4.61, "PBEsol": 4.92}, "work_function_with_the_species_in_r²SCAN_eV": 4.43}, "lines": [{"line": "Al 2p3/2", "atom": "Al1", "which_is": "Al in AlMe2(OiPr), bonded to O and 2 C, and to 2 Cu of the surface", "atoms_like_it_with_itself": 1, "bond_lengths_ang": {"O": [1.8], "C": [1.97, 1.97], "surface Cu": [2.65, 2.68]}, "height_over_the_clean_face's_outermost_heavy_atom_ang": 2.3, "binding_energy_eV": {"r²SCAN": 72.3, "RPBE": 72.36, "PBEsol": 72.28}, "shifts": [{"from": "free AlMe2(OiPr)'s Al bonded to O and 2 C", "eV": {"r²SCAN": -2.29, "RPBE": -2.37, "PBEsol": -2.17}, "initial-state_part_in_r²SCAN_eV": 0.47, "final-state_part_in_r²SCAN_eV": -2.76}], "in_r²SCAN": {"bader_charge_without_and_with_the_hole_e": [2.23, 1.89], "species'_gain_of_bader_electrons_with_the_hole": 1.01, "correction_for_the_hole's_images_already_included_eV": -0.02}}, {"line": "O 1s", "atom": "O2", "which_is": "O in AlMe2(OiPr), bonded to C and Al, and to Cu of the surface", "atoms_like_it_with_itself": 1, "bond_lengths_ang": {"C": [1.43], "Al": [1.8], "surface Cu": [2.01]}, "height_over_the_clean_face's_outermost_heavy_atom_ang": 2.2, "binding_energy_eV": {"r²SCAN": 530.86, "RPBE": 530.86, "PBEsol": 530.97}, "shifts": [{"from": "free AlMe2(OiPr)'s O bonded to C and Al", "eV": {"r²SCAN": -1.09, "RPBE": -1.23, "PBEsol": -1.03}, "initial-state_part_in_r²SCAN_eV": 1.45, "final-state_part_in_r²SCAN_eV": -2.54}], "in_r²SCAN": {"bader_charge_without_and_with_the_hole_e": [-1.33, -0.81], "species'_gain_of_bader_electrons_with_the_hole": 0.43, "correction_for_the_hole's_images_already_included_eV": -0.02}}, {"line": "C 1s", "atom": "C3", "which_is": "C in AlMe2(OiPr), bonded to 3 H and Al", "atoms_like_it_with_itself": 2, "bond_lengths_ang": {"H": [1.09, 1.09, 1.1], "Al": [1.97]}, "height_over_the_clean_face's_outermost_heavy_atom_ang": 3.1, "binding_energy_eV": {"r²SCAN": 282.82, "RPBE": 282.92, "PBEsol": 282.88}, "shifts": [{"from": "free AlMe2(OiPr)'s C bonded to 3 H and Al", "eV": {"r²SCAN": -1.9, "RPBE": -2.04, "PBEsol": -1.88}, "initial-state_part_in_r²SCAN_eV": 0.35, "final-state_part_in_r²SCAN_eV": -2.25}], "in_r²SCAN": {"bader_charge_without_and_with_the_hole_e": [-0.73, -1.36], "species'_gain_of_bader_electrons_with_the_hole": 0.4, "correction_for_the_hole's_images_already_included_eV": -0.06}}, {"line": "C 1s", "atom": "C4", "which_is": "C in AlMe2(OiPr), bonded to H, O and 2 C", "atoms_like_it_with_itself": 1, "bond_lengths_ang": {"H": [1.1], "O": [1.43], "C": [1.51, 1.51]}, "height_over_the_clean_face's_outermost_heavy_atom_ang": 3.3, "binding_energy_eV": {"r²SCAN": 286.14, "RPBE": 286.12, "PBEsol": 286.1}, "shifts": [{"from": "free AlMe2(OiPr)'s C bonded to H, O and 2 C", "eV": {"r²SCAN": -0.91, "RPBE": -1.06, "PBEsol": -0.91}, "initial-state_part_in_r²SCAN_eV": 1.06, "final-state_part_in_r²SCAN_eV": -1.97}], "in_r²SCAN": {"bader_charge_without_and_with_the_hole_e": [0.56, -0.56], "species'_gain_of_bader_electrons_with_the_hole": 0.41, "correction_for_the_hole's_images_already_included_eV": -0.06}}, {"line": "C 1s", "atom": "C5", "which_is": "C in AlMe2(OiPr), bonded to 3 H and C", "atoms_like_it_with_itself": 2, "bond_lengths_ang": {"H": [1.09, 1.09, 1.1], "C": [1.51]}, "height_over_the_clean_face's_outermost_heavy_atom_ang": 3.2, "binding_energy_eV": {"r²SCAN": 284.33, "RPBE": 284.38, "PBEsol": 284.27}, "shifts": [{"from": "free AlMe2(OiPr)'s C bonded to 3 H and C", "eV": {"r²SCAN": -1.11, "RPBE": -1.27, "PBEsol": -1.13}, "initial-state_part_in_r²SCAN_eV": 0.95, "final-state_part_in_r²SCAN_eV": -2.06}], "in_r²SCAN": {"bader_charge_without_and_with_the_hole_e": [0.0, -1.11], "species'_gain_of_bader_electrons_with_the_hole": 0.33, "correction_for_the_hole's_images_already_included_eV": -0.06}}, {"line": "Cu 2p3/2", "atom": "Cu6", "which_is": "surface Cu bonded to 9 Cu, and to O of the species", "atoms_like_it_with_itself": 1, "bond_lengths_ang": {"Cu": "2.53 to 2.61", "species O": [2.01]}, "height_over_the_clean_face's_outermost_heavy_atom_ang": 0.2, "binding_energy_eV": {"r²SCAN": 932.44, "RPBE": 932.44, "PBEsol": 932.45}, "shifts": [{"from": "the substrate's own line", "eV": {"r²SCAN": -0.37, "RPBE": -0.37, "PBEsol": -0.36}, "initial-state_part_in_r²SCAN_eV": -0.26, "final-state_part_in_r²SCAN_eV": -0.11}], "in_r²SCAN": {"bader_charge_without_and_with_the_hole_e": [0.2, 0.7], "correction_for_the_hole's_images_already_included_eV": 0.0}}, {"line": "Cu 2p3/2", "atom": "Cu7", "which_is": "surface Cu bonded to 9 Cu, and to Al of the species", "atoms_like_it_with_itself": 2, "bond_lengths_ang": {"Cu": "2.48 to 2.57", "species Al": [2.68]}, "height_over_the_clean_face's_outermost_heavy_atom_ang": 0.0, "binding_energy_eV": {"r²SCAN": 932.73, "RPBE": 932.73, "PBEsol": 932.72}, "shifts": [{"from": "the substrate's own line", "eV": {"r²SCAN": -0.07, "RPBE": -0.08, "PBEsol": -0.09}, "initial-state_part_in_r²SCAN_eV": -0.15, "final-state_part_in_r²SCAN_eV": 0.08}], "in_r²SCAN": {"bader_charge_without_and_with_the_hole_e": [-0.15, 0.34], "correction_for_the_hole's_images_already_included_eV": 0.0}}], "agreement_of_the_functionals": {"shifts_whose_sign_they_agree_on": 6, "shifts_whose_sign_they_disagree_on": 0, "other_shifts_within_0.1_eV_of_zero_in_one_or_more": 1, "their_mean_span": "0.13 eV, or 12% of the shifts' mean size"}, "clean_face's_top_atoms'_binding_energies_in_r²SCAN_eV": ["Cu bonded to 9 Cu, 0.0 Å deep: 932.48", "Cu bonded to 12 Cu, 2.0 Å deep: 932.77"], "structure": {"about": "In Å, with z along the outward normal. The atoms with lines are numbered, and the rest of the species and the slab's nearest atoms follow.", "cell_ang": [[13.081, 0.0, 0.0], [-6.541, 11.329, 0.0], [0.0, 0.0, 21.0]], "atoms": ["Al1 0.00 0.00 0.00", "O2 -0.83 -1.59 -0.16", "C3 1.79 -0.20 0.80", "C4 -1.26 -2.41 0.93", "C5 -2.77 -2.55 0.91", "Cu6 -0.96 -1.74 -2.16", "Cu7 1.24 -0.43 -2.33", "C -1.21 1.34 0.79", "H -1.29 1.10 1.86", "H -2.23 1.33 0.38", "H -0.83 2.36 0.71", "H 2.38 0.72 0.73", "H 2.40 -1.01 0.38", "H 1.65 -0.42 1.87", "C -0.55 -3.74 0.90", "H -0.80 -4.35 1.77", "H 0.53 -3.61 0.86", "H -0.85 -4.31 0.00", "H -0.97 -1.88 1.85", "H -3.26 -1.57 0.89", "H -3.08 -3.11 0.01", "H -3.12 -3.11 1.78", "Cu -0.95 -4.27 -2.34", "Cu -3.16 -3.00 -2.34", "Cu 1.23 2.06 -2.31", "Cu 0.49 -1.72 -4.33", "Cu 2.69 -0.46 -4.37", "Cu 0.51 0.80 -4.38", "Cu -0.93 0.82 -2.34", "Cu 3.43 0.80 -2.33", "Cu 3.42 -1.72 -2.34", "Cu 1.26 -3.00 -2.34", "Cu -3.15 -0.45 -2.34", "Cu -1.66 -2.96 -4.32", "Cu -1.66 -0.47 -4.33", "Cu -3.13 2.06 -2.34", "Cu -0.95 3.33 -2.33", "Cu 1.24 -5.51 -2.33", "Cu -3.13 -5.51 -2.33", "Cu -0.95 -6.77 -2.33", "Cu -5.32 -4.25 -2.33", "Cu 2.69 2.06 -4.36", "Cu -5.32 -1.72 -2.33", "Cu 2.69 -2.97 -4.37"]}, "run_times": ["the ground state of a slab in VASP, in PBEsol and then RPBE and then r²SCAN (128 atoms): 4,623 s on 16 vCPUs (AMD EPYC).", "a core hole of a slab in VASP, in PBEsol and then RPBE and then r²SCAN, 7 runs (128 atoms): 3,913 to 5,285 s each on 16 vCPUs (AMD EPYC, Intel Xeon)."]}